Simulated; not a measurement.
{"formula": "K4EuP2S8", "space_group": "Ibam", "property": "phonon spectrum", "method": {"name": "harmonic phonons by finite displacements in r²SCAN+rVV10", "program": "The DFT code for the forces and phonopy 4.13 for the interpolation, with our own scripts for the force constants and sums", "known_error": "In our tests of r²SCAN on magnetic insulators, mostly with a U, the highest optical frequency at Γ, without any longitudinal shift, was typically 1% from the measured one and at worst 35% (17 crystals), and the entropy, which lacks the spins' part, up to 22% too low (4)."}, "notes": ["The force constants are from frozen waves at 5 distinct wavevectors, on a superlattice that is at least 17 Å across.", "The LO–TO splitting is from Born charges and ε∞ found by perturbation theory with PBEsol+U, on the crystal as relaxed in PBEsol+U, with a U of 8.8 eV on Eu, so the longitudinal modes and the highest frequency are less sure than the rest.", "The optical frequencies at Γ are without the shift of the longitudinal modes.", "The sums over the modes are given whether or not the crystal survives to each temperature, and leave out anharmonicity, thermal expansion and the spins' part.", "An instability between the calculated wavevectors could be missed, as could a weak one to a uniform strain.", "The Debye temperature is that of a Debye spectrum with the same mean frequency, and can lie far from the usual one, which rests on the sound waves.", "The dispersion's lines are in the reciprocal axes of the conventional cell, and run from Γ up to the wave that doubles the primitive cell. A point with * is interpolated, which is least sure for the lowest branches, and can make a real mode imaginary. At ζ = 0 the longitudinal modes have their shift for that direction.", "Wavevectors q are in the reciprocal axes of the conventional cell. After ≡ comes the shortest equivalent one.", "The remaining notes are on the crystal's structure and ground state.", "r²SCAN can make the volume of a compound of divalent Eu 5% too small.", "r²SCAN puts europium's filled 4f states too high, so the real gap may be much wider than r²SCAN's.", "r²SCAN+rVV10 can choose the wrong magnetic order, or give one to a crystal that really has none."], "caution": "Some of these results are doubtful; see the notes after them.", "values": {"has_imaginary_modes": null, "highest_frequency_cm-1": 600, "optical_frequencies_at_gamma_cm-1": [46, 49, 51, 56, 58, 62, 62, 65, 66, 71, 72, 72, 73, 75, 76, 81, 84, 84, 88, 90, 91, 94, 96, 97, 98, 98, 103, 106, 110, 110, 112, 113, 113, 114, 117, 123, 124, 124, 129, 131, 136, 137, 138, 143, 147, 147, 148, 148, 151, 154, 154, 196, 196, 199, 202, 202, 202, 205, 212, 262, 262, 262, 264, 266, 267, 270, 275, 275, 275, 276, 279, 422, 424, 426, 428, 531, 543, 544, 545, 552, 554, 561, 564, 572, 576, 579, 580], "highest_longitudinal_frequency_at_gamma_cm-1": 597, "frequencies_at_zone_boundary_cm-1": {"q = (0, 0, 1) ≡ (0, 1, 0)": [18, 27, 33, 38, 47, 54, 56, 60, 62, 65, 66, 66, 67, 70, 74, 77, 77, 80, 81, 83, 87, 89, 91, 92, 92, 94, 99, 101, 102, 103, 104, 106, 108, 110, 110, 113, 114, 123, 123, 125, 132, 134, 136, 136, 137, 141, 141, 144, 147, 149, 149, 151, 154, 156, 194, 199, 200, 201, 201, 203, 205, 212, 255, 258, 261, 266, 268, 271, 272, 274, 275, 276, 277, 279, 422, 425, 426, 427, 532, 542, 544, 550, 554, 555, 562, 563, 570, 578, 579, 600], "q = (1/2, 1/2, 0)": [35, 43, 43, 53, 55, 58, 61, 61, 63, 64, 65, 66, 71, 74, 74, 75, 77, 79, 80, 81, 82, 88, 90, 92, 92, 97, 99, 101, 101, 106, 108, 110, 113, 113, 114, 114, 116, 118, 123, 124, 126, 130, 132, 135, 136, 138, 140, 142, 143, 145, 148, 150, 155, 157, 195, 199, 200, 201, 202, 204, 204, 211, 259, 259, 263, 265, 267, 268, 273, 273, 274, 276, 277, 280, 423, 424, 427, 427, 531, 542, 548, 548, 552, 558, 562, 570, 570, 577, 579, 585], "q = (1/2, 0, 1/2)": [37, 37, 50, 50, 53, 53, 55, 55, 63, 63, 66, 66, 72, 72, 73, 73, 81, 81, 86, 86, 88, 88, 99, 99, 101, 101, 103, 103, 104, 104, 105, 105, 111, 111, 115, 115, 119, 119, 122, 122, 124, 124, 129, 129, 134, 134, 140, 140, 141, 141, 149, 149, 156, 156, 197, 197, 202, 202, 203, 203, 207, 207, 263, 263, 264, 264, 267, 267, 269, 269, 277, 277, 278, 278, 425, 425, 426, 426, 536, 536, 542, 542, 558, 558, 566, 566, 573, 573, 584, 584], "q = (0, 1/2, 1/2)": [43, 43, 47, 47, 51, 51, 58, 58, 61, 61, 66, 66, 71, 71, 76, 76, 80, 80, 83, 83, 86, 86, 89, 89, 94, 94, 98, 98, 100, 100, 102, 102, 108, 108, 108, 108, 117, 117, 120, 120, 126, 126, 132, 132, 141, 141, 146, 146, 148, 148, 151, 151, 160, 160, 196, 196, 202, 202, 204, 204, 206, 206, 261, 261, 266, 266, 267, 267, 270, 270, 277, 277, 277, 277, 425, 425, 426, 426, 536, 536, 543, 543, 558, 558, 564, 564, 575, 575, 586, 586]}, "dispersion_cm-1": {"(ζ, 0, 0)": {"ζ = 0": [0, 0, 0, 47, 49, 51, 55, 58, 62, 62, 65, 66, 71, 72, 72, 73, 75, 76, 81, 84, 84, 88, 90, 91, 94, 97, 98, 98, 98, 103, 106, 110, 111, 112, 113, 113, 114, 117, 123, 124, 124, 129, 132, 136, 137, 138, 144, 147, 148, 148, 151, 154, 154, 178, 196, 196, 199, 202, 202, 203, 205, 212, 262, 262, 262, 264, 266, 267, 270, 275, 275, 275, 278, 279, 422, 424, 427, 428, 531, 544, 545, 552, 554, 561, 561, 564, 572, 579, 580, 580], "ζ = 1/2*": [30, 41, 43, 55, 58, 58, 59, 63, 65, 65, 67, 68, 68, 70, 72, 75, 78, 79, 80, 81, 83, 87, 90, 90, 93, 96, 100, 101, 103, 106, 107, 108, 112, 114, 114, 116, 116, 117, 120, 125, 126, 131, 133, 135, 136, 137, 141, 142, 142, 143, 146, 150, 156, 157, 195, 198, 200, 202, 202, 204, 204, 211, 259, 260, 263, 265, 266, 268, 273, 273, 274, 277, 278, 280, 423, 424, 427, 427, 531, 542, 545, 548, 558, 558, 562, 570, 571, 572, 579, 586], "ζ = 1": [18, 27, 33, 38, 47, 54, 56, 60, 62, 65, 66, 66, 67, 70, 74, 77, 77, 80, 81, 83, 87, 89, 91, 92, 92, 94, 99, 101, 102, 103, 104, 106, 108, 110, 110, 113, 114, 123, 123, 125, 132, 134, 136, 136, 137, 141, 141, 144, 147, 149, 149, 151, 154, 156, 194, 199, 200, 201, 201, 203, 205, 212, 255, 258, 261, 266, 268, 271, 272, 274, 275, 276, 277, 279, 422, 425, 426, 427, 532, 542, 544, 550, 554, 555, 562, 563, 570, 578, 579, 600]}, "(0, ζ, 0)": {"ζ = 0": [0, 0, 0, 46, 49, 51, 55, 58, 62, 62, 65, 66, 72, 72, 73, 75, 76, 81, 83, 84, 88, 90, 91, 94, 95, 96, 97, 98, 98, 103, 106, 110, 110, 112, 113, 113, 114, 123, 124, 124, 129, 131, 136, 137, 137, 138, 143, 147, 147, 148, 148, 151, 154, 154, 196, 197, 199, 202, 202, 203, 205, 212, 262, 262, 263, 263, 266, 267, 270, 275, 275, 275, 276, 279, 422, 424, 426, 428, 531, 543, 544, 545, 552, 554, 561, 564, 576, 579, 580, 597], "ζ = 1/2*": [15, 21, 33, 36, 37, 57, 58, 58, 59, 65, 66, 67, 68, 69, 73, 79, 79, 80, 80, 85, 86, 88, 90, 93, 93, 94, 99, 101, 102, 102, 106, 107, 107, 110, 113, 114, 114, 123, 124, 124, 130, 134, 135, 136, 137, 140, 141, 146, 148, 148, 149, 152, 154, 155, 195, 198, 199, 202, 202, 203, 205, 212, 258, 259, 262, 266, 267, 270, 270, 274, 275, 276, 277, 279, 422, 424, 426, 428, 531, 542, 544, 550, 551, 555, 562, 563, 573, 579, 580, 598], "ζ = 1": [18, 27, 33, 38, 47, 54, 56, 60, 62, 65, 66, 66, 67, 70, 74, 77, 77, 80, 81, 83, 87, 89, 91, 92, 92, 94, 99, 101, 102, 103, 104, 106, 108, 110, 110, 113, 114, 123, 123, 125, 132, 134, 136, 136, 137, 141, 141, 144, 147, 149, 149, 151, 154, 156, 194, 199, 200, 201, 201, 203, 205, 212, 255, 258, 261, 266, 268, 271, 272, 274, 275, 276, 277, 279, 422, 425, 426, 427, 532, 542, 544, 550, 554, 555, 562, 563, 570, 578, 579, 600]}, "(0, 0, ζ)": {"ζ = 0": [0, 0, 0, 46, 49, 51, 55, 58, 62, 62, 65, 66, 71, 72, 72, 73, 75, 76, 81, 84, 84, 89, 90, 91, 94, 96, 97, 98, 98, 103, 106, 110, 110, 112, 113, 114, 117, 122, 123, 124, 124, 129, 131, 136, 137, 138, 143, 147, 147, 148, 151, 154, 154, 172, 196, 196, 199, 202, 202, 203, 205, 212, 262, 262, 263, 266, 267, 267, 270, 275, 275, 275, 276, 279, 422, 424, 426, 428, 531, 543, 544, 545, 554, 561, 564, 572, 576, 579, 580, 581], "ζ = 1/2*": [40, 43, 46, 51, 52, 53, 57, 58, 58, 61, 62, 67, 72, 74, 74, 78, 78, 79, 81, 84, 86, 89, 89, 89, 96, 97, 97, 97, 100, 101, 102, 103, 103, 107, 108, 111, 114, 118, 120, 122, 126, 126, 133, 134, 137, 143, 144, 145, 149, 149, 152, 154, 155, 163, 195, 197, 202, 203, 203, 204, 206, 206, 261, 261, 265, 266, 267, 268, 269, 271, 276, 277, 277, 277, 425, 425, 425, 426, 536, 537, 543, 544, 558, 559, 559, 571, 573, 578, 580, 588], "ζ = 1": [18, 27, 33, 38, 47, 54, 56, 60, 62, 65, 66, 66, 67, 70, 74, 77, 77, 80, 81, 83, 87, 89, 91, 92, 92, 94, 99, 101, 102, 103, 104, 106, 108, 110, 110, 113, 114, 123, 123, 125, 132, 134, 136, 136, 137, 141, 141, 144, 147, 149, 149, 151, 154, 156, 194, 199, 200, 201, 201, 203, 205, 212, 255, 258, 261, 266, 268, 271, 272, 274, 275, 276, 277, 279, 422, 425, 426, 427, 532, 542, 544, 550, 554, 555, 562, 563, 570, 578, 579, 600]}}, "density_of_states": {"bin_width_cm-1": 40, "percent_of_modes": [2, 18, 23, 17, 3, 7, 13, 0, 0, 0, 4, 0, 0, 6, 7]}, "mean_frequency_cm-1": 207, "mean_frequency_by_element_cm-1": {"K": 102, "Eu": 81, "P": 413, "S": 223}, "debye_temperature_of_the_mean_frequency_K": 397, "widest_gap_cm-1": 142, "branch_groups": [{"branches": 54, "range_cm-1": [0, 178], "kinetic_energy_percent": {"K": 44, "S": 40, "Eu": 11}}, {"branches": 8, "range_cm-1": [194, 212], "kinetic_energy_percent": {"S": 96}}, {"branches": 12, "range_cm-1": [255, 280], "kinetic_energy_percent": {"S": 83, "P": 16}}, {"branches": 4, "range_cm-1": [422, 428], "kinetic_energy_percent": {"S": 100}}, {"branches": 12, "range_cm-1": [531, 600], "kinetic_energy_percent": {"P": 62, "S": 38}}], "zero_point_energy_meV_per_atom": 38.4, "vibrational_free_energy_meV_per_atom": {"50 K": 38, "100 K": 33, "200 K": 13, "298 K": -17, "600 K": -151, "1000 K": -386}, "vibrational_entropy_J_per_K_mol_atoms": {"50 K": 4.8, "100 K": 12.9, "200 K": 25.2, "298 K": 33.7, "600 K": 50.0, "1000 K": 62.5}, "isochoric_heat_capacity_J_per_K_mol_atoms": {"50 K": 8.4, "100 K": 14.9, "200 K": 20.1, "298 K": 22.3, "600 K": 24.2, "1000 K": 24.6}, "isochoric_specific_heat_at_298_K_J_per_g_K": 0.533, "mean_on_site_force_constant_N_per_m": {"K": 27, "Eu": 70, "P": 382, "S": 135}, "rms_displacement_along_one_axis_at_298_K_Å": null, "rms_displacement_along_one_axis_at_0_K_Å": null, "rms_displacement_by_axis_at_298_K_Å": null}, "structure": {"cell": {"a": 8.722, "b": 17.993, "c": 9.676}, "sites": [["K", "8g", 0, 0.2425, 0.25], ["K", "8j", 0.122, 0.4175, 0], ["Eu", "4a", 0, 0, 0.25], ["P", "8j", 0.2042, 0.1292, 0], ["S", "8j", 0.0267, 0.8949, 0], ["S", "8j", 0.2457, 0.2403, 0], ["S", "16k", 0.2026, 0.4195, 0.3289]], "relaxed_in": "r²SCAN+rVV10", "starting_structure": "a measured one from the Crystallography Open Database"}, "ground_state": {"method": "r²SCAN+rVV10", "program": "dft", "energy_above_hull_meV_per_atom": 0, "magnetic_order": "ferromagnetic", "kind_of_order_is_decided_in_this_method": false}, "notes_on_the_results": {"notes": ["The zone's boundary is listed only where a wave doubles the cell. The softest mode there has 53% of its kinetic energy on S and 39% on K.", "A mode at Γ or on the zone's boundary is too soft, beside the calculation's noise, to be sure of its frequency or that it's real, so the displacements are unsettled and may be far off, and the sums at 50 to 200 K are less sure than the rest.", "The forces are those of its calculated ferromagnetic order at 0 K.", "The remaining notes are on the crystal's structure and ground state.", "The magnetic order is undecided, since the lowest states are too close to rank with confidence."]}, "run_times": {"this_property": ["r²SCAN+rVV10 single point, 116 runs (spin-polarised): from 60 s (30 atoms, 128 k-points) to 9.7 min (60 atoms, 64 k-points) on 16 vCPUs, summing to 9.5 h.", "PBEsol+U single point (30 atoms, 16 k-points, spin-polarised): 29 s on 4 vCPUs (AMD EPYC).", "PBEsol+U single point (30 atoms, 48 k-points, spin-polarised): 19 s on 16 vCPUs (AMD EPYC).", "PBEsol+U relaxation (30 atoms, 16 k-points, spin-polarised, 5 steps): 22 s on 16 vCPUs (AMD EPYC).", "PBEsol+U single point with band energies, 2 runs (30 atoms, 48 k-points, spin-polarised): 29 s (bands at 19 k-points) and 51 s (bands at 48 k-points) on 16 vCPUs (AMD EPYC).", "PBEsol+U DFPT permittivity and Born charges with their ground state (30 atoms, 3×3×3 k-mesh, further k-points of its own for the field's response, spin-polarised): 99 s on 16 vCPUs (AMD EPYC).", "phonopy, phonon spectrum and thermal properties from given force constants (30 atoms): 6 s on 4 vCPUs (AMD EPYC).", "phonopy, phonon density of states from given force constants (30 atoms): 3 s on 4 vCPUs (AMD EPYC).", "phonopy, phonon dispersion from given force constants (30 atoms): 2 s on 4 vCPUs (AMD EPYC).", "Together these used 153 vCPU-hours."]}}